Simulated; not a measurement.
{"formula": "NaP3O8", "space_group": "C2/m", "property": "spin–orbit splittings at the band edges", "method": {"name": "r²SCAN with spin–orbit coupling", "program": "dft", "known_error": "In our tests on 11 semiconductors with no atom heavier than tellurium, r²SCAN's split-off energies were typically 5% under the measured ones (in Carrier and Wei, arXiv:cond-mat/0403409), while its gaps are usually too narrow, and its spin splittings have had only one test against measurement (Sakano et al., arXiv:1205.3005)."}, "notes": ["The bands, and so the gap, were made self-consistent with spin–orbit coupling, with no atom moved.", "The crystal has an inversion, which with time reversal keeps every level twofold, so no band's spins are split.", "Coordinates of k are in the reciprocal axes of the conventional cell.", "The remaining notes are on the crystal's structure and ground state.", "The gap in r²SCAN is typically 20 to 30% too narrow, by our tests."], "values": {"r²SCAN_gap_without_the_coupling_eV": 5.45, "r²SCAN_gap_with_the_coupling_eV": 5.45, "valence_top_at": "zone-boundary point k = (1, 0, 0)", "conduction_bottom_at": "Γ", "valence_spin_splitting_meV": 0, "valence_spin_splitting_coefficient_α_eV_Å": 0, "conduction_spin_splitting_meV": 0, "conduction_spin_splitting_coefficient_α_eV_Å": 0}, "structure": {"cell": {"a": 7.53, "b": 4.87, "c": 7.235, "beta": 92.34}, "sites": [["Na", "2a", 0, 0, 0], ["P", "2c", 0, 0, 0.5], ["P", "4i", 0.3594, 0, 0.7023], ["O", "4i", 0.2187, 0, 0.5393], ["O", "4i", 0.298, 0, 0.8922], ["O", "8j", 0.0204, 0.2427, 0.3317]], "relaxed_in": "r²SCAN", "starting_structure": "a calculated one from the Open Quantum Materials Database"}, "ground_state": {"method": "r²SCAN", "program": "dft", "energy_above_hull_meV_per_atom": 40, "magnetic_order": "none"}, "notes_on_the_results": {"notes": ["Without the coupling, neither edge is a threefold level that lies clear of the other bands, so no split-off energy is given."]}, "run_times": {"this_property": ["r²SCAN+SOC single point with band energies (12 atoms, 75 k-points, with a search for the band edges over many further k-points): 13 s on 16 vCPUs (Intel Xeon)."]}}